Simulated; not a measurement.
{"formula": "Sc4Ni3Al16", "space_group": "P4/mmm", "property": "electric field gradients and quadrupole couplings", "method": {"name": "r²SCAN", "program": "our DFT code", "known_error": "In our tests on 74 crystals, 83 quadrupole couplings of various elements lay typically 10% from the measured ones, and within 25% four times in five, though small ones can be far off."}, "notes": ["The gradients are for atoms at rest. Vzz is the tensor's principal value of largest size. A coupling is the size of eQVzz/h, for the isotope's tabulated quadrupole moment Q (Stone, IAEA, INDC(NDS)-0833, 2021). A site's number counts its element's sites in the structure's order."], "caution": "Some of these results are doubtful; see the notes after them.", "values": {"sites": {"Sc": {"Vzz_1e21_V_per_m2": 1.41, "asymmetry": 0.76, "isotope": "45Sc", "quadrupole_coupling_size_MHz": 7.48, "highest_NQR_line_MHz": 1.5}, "Ni1": {"Vzz_1e21_V_per_m2": 0.38, "asymmetry": 0.0, "isotope": "61Ni", "quadrupole_coupling_size_MHz": 1.47, "highest_NQR_line_MHz": 0.737}, "Ni2": {"Vzz_1e21_V_per_m2": null}, "Al1": {"Vzz_1e21_V_per_m2": -0.65, "asymmetry": 0.0, "Vzz_axis": "along c (towards a neighbouring Ni)", "isotope": "27Al", "quadrupole_coupling_size_MHz": 2.3, "highest_NQR_line_MHz": 0.691}, "Al2": {"Vzz_1e21_V_per_m2": 1.31, "asymmetry": 0.0, "Vzz_axis": "along c", "isotope": "27Al", "quadrupole_coupling_size_MHz": 4.66, "highest_NQR_line_MHz": 1.4}, "Al3": {"Vzz_1e21_V_per_m2": 1.04, "asymmetry": 0.21, "Vzz_axis": "along c", "isotope": "27Al", "quadrupole_coupling_size_MHz": 3.68, "highest_NQR_line_MHz": 1.09}, "Al4": {"Vzz_1e21_V_per_m2": 3.09, "asymmetry": 0.23, "Vzz_axis": "at 87° to its shortest bond (to Ni)", "isotope": "27Al", "quadrupole_coupling_size_MHz": 10.9, "highest_NQR_line_MHz": 3.25}}}, "structure": {"cell": {"a": 5.89, "c": 10.779}, "sites": [["Sc", "4i", 0, 0.5, 0.1898], ["Ni", "1a", 0, 0, 0], ["Ni", "2e", 0, 0.5, 0.5], ["Al", "2g", 0, 0, 0.2158], ["Al", "2h", 0.5, 0.5, 0.1958], ["Al", "4j", 0.2768, 0.2768, 0], ["Al", "8r", 0.2528, 0.2528, 0.378]], "relaxed_in": "r²SCAN", "starting_structure": "a calculated one from the Alexandria database"}, "ground_state": {"method": "r²SCAN", "program": "our DFT code", "energy_above_hull_meV_per_atom": 31, "magnetic_order": "none"}, "notes_on_the_results": {"notes": ["In 10²¹ V/m², Vzz comes out as +0.01 (asymmetry 0.61) at Ni2. That isn't given as a value, since it changes much with the k-points.", "By Löwdin's projections, Al2's p orbital along the axis of Vzz holds 0.69 electrons, and the two across it 0.82 each on average; Al3's p orbital along the axis of Vzz holds 0.76 electrons, and the two across it 0.78 each on average; Al4's p orbital along the axis of Vzz holds 0.62 electrons, and the two across it 0.83 each on average. These counts move charge from anions to cations, so they compare only between sites with like neighbours, and to about 0.03 electron. In our tests such counts followed large changes of a gradient, but not always those of about 10%.", "The gradient at Ni1 is less sure than the known error says. In our repeats of gradients over 0.3 × 10²¹ V/m² that passed our other checks, our DFT code's and VASP's sizes differed by over a quarter at 17 of 48 sites of Ni and 12 of 44 of Ir, against 4% of all others.", "At Sc and Ni1, a coarser mesh of k-points may change the gradient by up to a quarter, or by 0.04 × 10²¹ V/m² where it is small."]}, "run_times": {"this_property": ["Our DFT code, r²SCAN single point with electric field gradients, 2 runs (23 atoms): 10 s (294 k-points) and 17 s (486 k-points) on 16 vCPUs (AMD EPYC).", "Our DFT code, r²SCAN single point (23 atoms, 294 k-points): 14 s on 16 vCPUs (AMD EPYC).", "Together these used 11 vCPU-minutes."]}}